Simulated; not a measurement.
{"material": "amorphous SiO₂/largely crystalline HfO₂ with an oxide layer of 75% Sc and 25% Mg", "family": "dipole layers between amorphous silica and largely crystalline hafnia", "design": {"dopant": "Mg", "codopant": "Sc", "share": 75}, "added_cations_1e14_per_cm2": {"Mg": 1.81, "Sc": 5.44}, "method": "Learned potentials made this structure. NEP89 quenched the two films, and PET-MAD relaxed them, and then, with every mass set to 25 u, melted the middle of the stack at 5000 K, held it at 3200 K for 4.5 ps, cooled it to 1400 K in 9 ps and then to 100 K, and relaxed it. r²SCAN at 500 eV (PAW, Γ point, dipole correction) then relaxed it for up to 12 steps, towards 0.12 eV/Å. Atoms tagged 0 stayed where the potentials put them, and those tagged 2 moved as one body. The undoped stacks' and crystalline oxides' values were calculated beforehand in the DFT code, with the same PAW files. A threshold shift is the vacuum step of a blank, which is the same stack with a layer of HfO₂, less this stack's.", "check_against_measurements": "This method missed its check: for six elements, differences between mean shifts were 0.32 V off, where 0.25 was allowed and predicting no change gives 0.44. That supports a large change's direction, and not its size. The other quantities are unchecked. Measured with Sc alone, in other stacks: −0.05 V for a whole film of its oxide, with fixed charge taken out (Adachi et al., ECS Transactions 11(4), 157, 2007).", "limits": "There is no silicon channel, gate metal or fixed charge, and the layer was put at the interface by hand. The potentials have no explicit long-range electrostatics. PET-MAD's energies favour large dipoles more than r²SCAN's do, so it probably exaggerates differences between layers. The slab's free faces can set its gap. The melt's height is fixed by an assumed volume for each oxide, which the added thickness mostly repeats.", "note": "This is one small glass. Its step scatters from glass to glass by 0.6 to 1.2 V, depending on the layer, so only the mean of many is a prediction. A state's shares are as the DFT code divides it among the atoms, and another division would give other shares.", "zero_of_the_shifts": "The blank only adds HfO₂ to HfO₂, which should shift nothing, yet its vacuum step lies 0.26 ± 0.05 V from that of the stack with no layer, for an unknown cause. So the zero of these shifts is unsure by about that much, and those from the blank were mostly more negative than the measured ones. This layer's mean shift is negative from the blank and positive from the stack with no layer, so the calculation doesn't show which way it moves a threshold.", "threshold_shift_of_all_cells_V": {"mean": -0.183, "standard_error": 0.07, "cells": 128, "mean_from_the_stack_with_no_layer": 0.082}, "r2SCAN": {"vacuum_step_hafnia_less_silica_eV": -1.099, "slab_gap_eV": 4.017, "highest_filled_state_shares": {"O": 0.94, "Si": 0.02, "Hf": 0.02, "Sc": 0.03, "Mg": 0.0}, "lowest_empty_state_shares": {"O": 0.39, "Si": 0.0, "Hf": 0.6, "Sc": 0.0, "Mg": 0.01}, "threshold_shift_V": 0.303, "largest_force_left_eV_per_angstrom": 0.073, "dopants": {"Mg": {"effective_coordination_number": 4.11, "oxygen_bond_angstrom": 2.0, "share_of_its_oxygens_on_Si": 0.22, "share_of_its_oxygens_on_Hf": 0.78}, "Sc": {"effective_coordination_number": 5.23, "oxygen_bond_angstrom": 2.091, "share_of_its_oxygens_on_Si": 0.65, "share_of_its_oxygens_on_Hf": 0.54}}, "Si_O_Si_bridges": 38, "oxygens_on_one_Si": 19, "O_O_bonds": 0}, "structure_from_the_learned_potentials": {"cell_angstrom": [10.5, 10.5, 28.0], "elements": "O Si O O Si O O O Si O O O Si Si O O Si O O Si Si Si O O O O O O O Si Si O O Si O Si Si O Si O O O O O O O Si O O Si O Si O Si O Si O O O Si O O O Si O O Si Si O O O O O O Hf O O Hf O Hf O Hf O O Hf O O O O O O Hf O O Hf Hf O O Hf O Hf O O O O O O Hf Hf Hf O Hf O Hf Hf O Hf O O O O Hf O O O Hf Hf O O Hf O O O Hf O O Hf O O O Hf O O O Sc Sc Sc Mg O O O O O O O O Mg O O Sc Sc O Sc", "tags": "1110100111100111100000000110110111001101000010001111101001101001000010112221222212112121221121211111221121111122211211221122122112221211122212211111111111111111111", "positions_angstrom": [[7.644, 5.608, 13.607], [6.238, 4.84, 13.618], [6.025, 6.216, 8.899], [5.727, 4.44, 7.094], [2.889, 7.843, 10.992], [9.86, 3.636, 5.695], [4.069, 10.345, 7.433], [5.062, 5.905, 14.083], [10.291, 10.468, 14.476], [6.841, 3.73, 9.351], [2.897, 3.426, 11.261], [3.89, 1.062, 5.091], [5.192, 7.603, 5.879], [6.59, 1.23, 12.088], [1.059, 4.65, 9.785], [3.314, 5.62, 8.752], [1.724, 5.927, 9.011], [2.062, 2.992, 5.443], [9.553, 6.292, 5.853], [6.739, 4.906, 8.252], [4.602, 10.347, 5.888], [10.162, 10.208, 6.32], [0.714, 2.523, 7.631], [4.682, 3.587, 5.006], [3.867, 2.398, 7.349], [5.935, 9.048, 17.24], [0.004, 3.196, 11.769], [0.279, 1.008, 5.523], [8.726, 2.038, 8.637], [8.98, 9.088, 8.883], [3.622, 2.554, 5.73], [1.683, 7.109, 10.113], [4.242, 1.438, 15.058], [6.899, 9.368, 13.887], [6.201, 0.14, 6.056], [4.479, 6.776, 8.722], [8.444, 6.66, 14.582], [0.622, 1.346, 9.972], [4.22, 1.172, 8.375], [3.466, 1.236, 9.798], [7.399, 4.626, 5.118], [4.439, 8.884, 5.181], [8.222, 4.952, 7.566], [5.248, 6.187, 5.084], [5.865, 1.405, 8.647], [1.017, 6.368, 7.56], [5.783, 4.693, 5.502], [9.318, 7.638, 8.188], [9.99, 6.23, 14.401], [1.266, 4.052, 11.306], [3.423, 7.065, 12.326], [3.475, 1.828, 11.346], [2.402, 1.254, 12.408], [8.778, 4.847, 6.019], [5.004, 1.616, 11.895], [7.301, 9.563, 6.558], [8.658, 9.953, 5.779], [10.001, 0.348, 12.916], [8.097, 6.517, 16.176], [10.303, 7.266, 6.944], [7.443, 2.102, 13.183], [10.142, 0.188, 7.875], [4.367, 7.405, 7.249], [7.197, 2.146, 9.277], [7.586, 9.566, 8.161], [0.325, 8.695, 6.29], [10.347, 1.604, 8.642], [0.586, 2.57, 6.015], [7.398, 1.494, 10.728], [6.732, 8.081, 6.156], [9.577, 9.452, 10.255], [4.155, 7.833, 9.902], [8.68, 9.48, 20.979], [5.181, 6.757, 21.178], [1.682, 8.231, 22.564], [3.33, 0.173, 19.372], [3.423, 1.835, 22.988], [10.428, 0.394, 21.458], [5.174, 4.227, 20.982], [10.428, 5.643, 21.465], [6.797, 2.728, 19.455], [5.183, 8.23, 22.569], [3.44, 9.162, 15.831], [0.673, 3.149, 14.516], [6.929, 0.393, 21.465], [4.413, 6.48, 16.488], [6.927, 1.832, 22.993], [1.023, 4.579, 16.729], [10.431, 9.526, 22.931], [1.679, 6.756, 21.176], [10.057, 9.085, 15.26], [10.202, 2.858, 16.424], [1.677, 1.507, 21.172], [7.932, 8.138, 13.998], [8.675, 2.979, 22.569], [1.47, 8.848, 15.925], [1.45, 1.676, 16.631], [8.813, 4.185, 17.711], [5.056, 10.318, 15.825], [3.246, 5.54, 19.284], [1.675, 2.979, 22.565], [6.934, 9.526, 22.941], [2.011, 7.03, 15.154], [10.438, 0.316, 19.421], [3.43, 7.087, 22.988], [6.883, 6.108, 19.074], [6.99, 10.459, 19.419], [4.941, 2.705, 18.788], [1.186, 5.202, 14.595], [4.898, 6.294, 18.331], [10.427, 1.832, 22.989], [3.429, 5.644, 21.463], [8.68, 6.757, 21.177], [1.65, 1.129, 18.492], [8.673, 2.879, 19.142], [8.678, 1.51, 21.176], [1.547, 4.472, 18.718], [8.758, 3.46, 15.13], [3.433, 9.529, 22.94], [10.432, 7.084, 22.992], [3.07, 4.201, 14.46], [8.776, 10.014, 18.664], [5.186, 9.477, 20.983], [5.179, 1.506, 21.179], [6.104, 3.764, 14.855], [8.682, 8.23, 22.566], [6.928, 5.642, 21.466], [0.318, 2.804, 18.764], [9.539, 1.21, 15.177], [3.428, 0.393, 21.462], [6.918, 4.275, 22.943], [1.685, 9.478, 20.978], [1.442, 10.489, 14.638], [5.175, 2.981, 22.568], [9.127, 8.181, 18.228], [10.468, 5.666, 19.286], [5.16, 9.76, 18.84], [8.669, 4.229, 20.985], [6.932, 7.083, 22.994], [1.675, 4.228, 20.982], [8.618, 6.249, 18.058], [10.42, 4.275, 22.939], [3.424, 4.278, 22.94], [2.885, 2.786, 18.868], [7.282, 2.202, 15.196], [3.733, 5.042, 12.614], [9.545, 2.515, 13.335], [4.56, 4.603, 15.731], [6.822, 10.152, 12.464], [2.261, 9.263, 11.323], [1.54, 5.14, 12.5], [5.39, 8.885, 14.251], [8.777, 1.42, 17.689], [4.052, 8.041, 18.942], [6.985, 0.083, 15.034], [5.58, 4.36, 12.238], [2.248, 8.606, 19.311], [5.105, 1.047, 17.643], [1.442, 9.477, 17.792], [4.023, 7.464, 14.718], [0.742, 10.463, 11.344], [5.05, 4.226, 17.632], [2.446, 1.874, 14.513]]}, "structure_after_r2SCAN": {"cell_angstrom": [10.5, 10.5, 28.0], "elements": "O Si O O Si O O O Si O O O Si Si O O Si O O Si Si Si O O O O O O O Si Si O O Si O Si Si O Si O O O O O O O Si O O Si O Si O Si O Si O O O Si O O O Si O O Si Si O O O O O O Hf O O Hf O Hf O Hf O O Hf O O O O O O Hf O O Hf Hf O O Hf O Hf O O O O O O Hf Hf Hf O Hf O Hf Hf O Hf O O O O Hf O O O Hf Hf O O Hf O O O Hf O O Hf O O O Hf O O O Sc Sc Sc Mg O O O O O O O O Mg O O Sc Sc O Sc", "tags": "1110100111100111100000000110110111001101000010001111101001101001000010112221222212112121221121211111221121111122211211221122122112221211122212211111111111111111111", "positions_angstrom": [[7.346, 5.483, 13.397], [5.956, 4.7, 13.552], [6.02, 6.214, 8.903], [5.727, 4.44, 7.094], [2.824, 7.851, 10.944], [9.86, 3.636, 5.695], [4.069, 10.345, 7.433], [4.792, 5.802, 13.982], [9.981, 10.507, 14.3], [6.839, 3.729, 9.349], [2.671, 3.381, 11.169], [3.89, 1.062, 5.091], [5.192, 7.603, 5.879], [6.379, 1.161, 11.99], [0.968, 4.646, 9.652], [3.312, 5.616, 8.758], [1.714, 5.919, 8.979], [2.062, 2.992, 5.443], [9.553, 6.292, 5.853], [6.739, 4.906, 8.252], [4.602, 10.347, 5.888], [10.162, 10.208, 6.32], [0.714, 2.523, 7.631], [4.682, 3.587, 5.006], [3.867, 2.398, 7.349], [5.726, 9.232, 17.197], [-0.28, 3.243, 11.555], [0.279, 1.008, 5.523], [8.718, 2.024, 8.648], [8.97, 9.079, 8.88], [3.622, 2.554, 5.73], [1.643, 7.106, 10.063], [3.965, 1.423, 14.807], [6.567, 9.288, 13.717], [6.201, 0.14, 6.056], [4.479, 6.776, 8.722], [8.083, 6.564, 14.385], [0.618, 1.339, 9.968], [4.22, 1.172, 8.375], [3.353, 1.214, 9.72], [7.399, 4.626, 5.118], [4.439, 8.884, 5.181], [8.222, 4.952, 7.566], [5.248, 6.187, 5.084], [5.85, 1.405, 8.647], [1.017, 6.368, 7.56], [5.783, 4.693, 5.502], [9.318, 7.638, 8.188], [9.65, 6.207, 14.202], [1.048, 4.024, 11.164], [3.262, 7.032, 12.285], [3.289, 1.801, 11.257], [2.204, 1.243, 12.317], [8.778, 4.847, 6.019], [4.811, 1.543, 11.776], [7.301, 9.563, 6.558], [8.658, 9.953, 5.779], [9.748, 0.454, 12.754], [7.668, 6.408, 15.949], [10.303, 7.266, 6.944], [7.14, 2.016, 13.135], [10.142, 0.188, 7.875], [4.367, 7.405, 7.249], [7.186, 2.144, 9.271], [7.586, 9.566, 8.161], [0.325, 8.695, 6.29], [10.347, 1.604, 8.642], [0.586, 2.57, 6.015], [7.327, 1.486, 10.723], [6.732, 8.081, 6.156], [9.552, 9.434, 10.258], [4.13, 7.826, 9.904], [7.762, 9.436, 20.713], [4.263, 6.713, 20.912], [0.763, 8.187, 22.298], [2.489, 0.097, 19.14], [2.504, 1.791, 22.722], [9.509, 0.351, 21.192], [4.256, 4.184, 20.716], [9.509, 5.6, 21.199], [5.96, 2.767, 19.203], [4.265, 8.186, 22.303], [3.126, 9.134, 15.76], [0.35, 3.157, 14.266], [6.01, 0.349, 21.199], [4.106, 6.455, 16.32], [6.008, 1.789, 22.727], [0.526, 4.639, 16.505], [9.513, 9.482, 22.665], [0.76, 6.712, 20.91], [9.747, 9.058, 14.941], [9.852, 2.954, 16.121], [0.759, 1.463, 20.906], [7.56, 8.03, 13.804], [7.757, 2.936, 22.303], [1.126, 8.835, 15.693], [1.024, 1.673, 16.45], [8.01, 4.059, 17.476], [4.707, 10.333, 15.629], [2.349, 5.579, 19.061], [0.757, 2.935, 22.299], [6.016, 9.482, 22.675], [1.701, 7.029, 14.919], [9.349, 0.382, 19.041], [2.512, 7.043, 22.722], [6.069, 6.019, 18.88], [6.068, 10.543, 19.237], [4.094, 2.572, 18.641], [0.856, 5.226, 14.377], [4.146, 6.142, 18.188], [9.509, 1.788, 22.723], [2.51, 5.6, 21.197], [7.762, 6.713, 20.911], [0.809, 1.025, 18.272], [7.818, 2.601, 18.744], [7.759, 1.466, 20.91], [0.785, 4.394, 18.548], [8.433, 3.46, 14.848], [2.515, 9.485, 22.674], [9.514, 7.04, 22.726], [2.742, 4.149, 14.327], [7.651, 9.855, 18.218], [4.268, 9.434, 20.717], [4.26, 1.462, 20.913], [5.823, 3.694, 14.845], [7.764, 8.187, 22.3], [6.01, 5.598, 21.2], [-0.483, 2.735, 18.299], [9.205, 1.186, 15.076], [2.51, 0.349, 21.196], [6.0, 4.231, 22.677], [0.766, 9.434, 20.712], [1.137, 10.51, 14.467], [4.257, 2.937, 22.302], [8.324, 8.057, 18.098], [9.642, 5.58, 19.022], [4.328, 9.693, 18.58], [7.751, 4.186, 20.719], [6.014, 7.039, 22.728], [0.757, 4.184, 20.716], [7.876, 6.109, 17.892], [9.502, 4.231, 22.673], [2.506, 4.234, 22.674], [2.043, 2.712, 18.825], [7.035, 2.099, 15.181], [3.49, 4.98, 12.502], [9.191, 2.533, 13.086], [4.219, 4.542, 15.591], [6.564, 10.064, 12.292], [2.211, 9.274, 11.273], [1.305, 5.141, 12.334], [5.035, 8.863, 14.074], [7.571, 1.306, 17.224], [3.286, 7.978, 18.565], [6.666, -0.022, 14.869], [5.285, 4.189, 12.188], [1.44, 8.478, 19.08], [4.251, 0.953, 17.44], [0.75, 9.427, 17.538], [3.734, 7.412, 14.536], [0.648, 10.44, 11.327], [4.111, 4.126, 17.504], [2.145, 1.92, 14.362]]}, "run_times": ["melt and quench of 2 cells with the learned potential PET-MAD, 64 runs (163 atoms): 2,967 to 6,470 s each on 4 vCPUs (AMD EPYC, Intel Xeon).", "r²SCAN relaxation, 128 runs (163 atoms): 99 to 826 s each on 16 vCPUs (AMD EPYC, Intel Xeon).", "HSE06 single point, 4 runs (163 atoms): 669 to 952 s each on 16 vCPUs (Intel Xeon)."]}